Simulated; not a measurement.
{"material": "amorphous Si₅₄Mg₂₉La₁₁K₆ oxide", "nominal_atomic_percent": {"K": 2.34, "La": 4.29, "Mg": 11.31, "O": 61.01, "Si": 21.05}, "how_its_cells_were_made": "The learned potential PET-MAD-S 1.6 cooled 6 melts of about 99 atoms (starting temperature 3400 to 4100 K) at 76 to 90 K/ps, with its pressure corrected to DFT's, to 45% of their starting temperature, and then to 300 K in a few ps. VASP, in r²SCAN+rVV10 without spin, then relaxed each glass's atoms and volume at 0 K. Springs kept the hot anions from pairing. So fast a quench leaves more disorder than a real glass has, and the composition may really crystallise or unmix.", "cell": "Number 3 of 6. One cell's values scatter about the glass's.", "atoms_in_the_cell": {"K": 2, "La": 4, "Mg": 12, "O": 61, "Si": 21}, "structure": {"method": "A learned potential's quench, last relaxed in r²SCAN+rVV10 by our DFT code.", "cubic_cell_side_angstrom": 11.096, "positions_angstrom": {"K": [[8.42, 5.56, 9.56], [6.32, 3.41, 8.3]], "La": [[3.82, 6.04, 7.09], [10.24, 1.73, 7.77], [5.75, 7.92, 3.46], [9.78, 7.49, 3.48]], "Mg": [[4.94, 1.2, 0.43], [6.91, 11.01, 5.9], [7.45, 10.4, 2.5], [0.31, 10.01, 5.24], [6.26, 8.24, 8.01], [4.39, 0.43, 8.68], [4.99, 0.41, 3.32], [4.48, 5.13, 4.17], [7.64, 5.18, 2.42], [3.45, 3.52, 10.43], [1.55, 1.56, 10.19], [7.71, 2.94, 5.09]], "O": [[4.0, 11.03, 1.7], [3.3, 6.86, 4.58], [6.48, 6.29, 7.69], [4.51, 6.14, 0.16], [3.25, 8.72, 2.77], [7.68, 7.07, 2.99], [2.03, 3.98, 6.47], [10.35, 9.91, 10.95], [5.33, 5.4, 2.5], [11.08, 6.32, 9.38], [11.02, 0.43, 4.22], [5.7, 8.22, 9.96], [1.67, 3.34, 0.03], [7.02, 5.17, 0.56], [5.23, 10.72, 6.95], [5.83, 6.22, 5.18], [7.65, 9.32, 7.08], [5.73, 10.86, 10.21], [6.33, 10.19, 4.12], [8.64, 2.75, 9.26], [1.02, 8.42, 4.27], [8.23, 7.04, 5.77], [4.56, 3.96, 5.68], [8.45, 2.15, 0.77], [3.63, 8.73, 0.22], [10.65, 1.52, 10.26], [9.76, 7.4, 0.36], [4.68, 8.23, 6.87], [0.45, 10.7, 7.11], [10.15, 3.94, 0.06], [0.46, 3.59, 2.34], [3.47, 4.09, 8.57], [8.77, 1.09, 5.67], [1.64, 10.2, 1.15], [0.74, 6.17, 6.87], [7.93, 9.25, 10.56], [0.35, 4.89, 4.67], [3.02, 10.18, 7.79], [4.93, 3.52, 0.53], [7.39, 3.28, 3.09], [7.68, 4.48, 6.17], [4.06, 1.63, 4.4], [8.61, 0.92, 3.05], [1.47, 2.17, 8.3], [9.84, 2.85, 4.24], [1.11, 8.1, 10.88], [3.82, 1.96, 7.1], [3.59, 1.54, 10.09], [9.7, 9.05, 5.35], [9.74, 7.76, 7.73], [1.37, 10.51, 9.66], [9.0, 9.3, 2.0], [10.51, 3.82, 6.97], [6.24, 1.89, 5.9], [0.72, 5.74, 0.81], [6.37, 1.06, 1.92], [6.19, 9.29, 1.36], [3.2, 9.52, 5.22], [9.56, 5.18, 2.95], [1.16, 8.37, 8.06], [3.46, 7.1, 9.1]], "Si": [[0.55, 4.64, 6.27], [0.83, 9.68, 10.97], [4.68, 2.33, 5.67], [5.47, 5.0, 0.92], [1.44, 9.96, 8.1], [0.12, 6.84, 10.92], [7.67, 2.0, 2.17], [6.32, 9.5, 10.87], [4.23, 7.49, 10.41], [9.45, 2.53, 10.64], [3.18, 9.7, 1.45], [9.67, 1.2, 4.3], [4.07, 9.67, 6.61], [0.51, 4.1, 0.79], [2.67, 3.01, 7.65], [7.06, 5.92, 6.19], [10.59, 4.11, 3.53], [8.82, 8.39, 6.51], [9.18, 8.97, 0.45], [0.11, 7.16, 7.99], [2.61, 8.28, 4.24]]}}, "density": {"method": "The volume that VASP's r²SCAN+rVV10 gave after the learned potential's quench.", "known_error": "It was 4% from the measured density (root mean square) in 45 oxide glasses and dense films.", "g_per_cm3": 3.03}, "thermal_conductivity": {"method": "Calculated by the harmonic theory of Allen and Feldman, in r²SCAN+rVV10 without spin, by our plane-wave PAW DFT code. That relaxed the cell's atoms again at its volume, to 0.003 eV/Å, and found its force constants by perturbation theory, at 500 eV and Γ. They were interpolated to 4×4×4 wavevectors, with the long-ranged forces of the Born charges. A mode's diffusivity sums its couplings to the others by the heat flux, and we gave that sum's delta function a Gaussian's standard deviation of 1.3 meV, which is four spacings of the lower half of the modes. The modes have Bose–Einstein statistics, and the structure is frozen at every temperature. Anharmonicity, the long free paths of sound waves, any electrons' heat and a film's interfaces are left out.", "known_error": "It usually reads low, and it failed its check on films. For about 55 bulk oxide glasses at room temperature, it gave a median 0.8 of the measured value, and 0.65 to 1.1 for eight in ten. About a quarter of those were measured as diffusivities, which we multiplied by our own heat capacities. For 19 oxide and nitride films the median was 0.8 too, but that range was 0.5 to 1.6, and it predicted the changes between one laboratory's films no better than assuming none. In–Zn and In–Ga–Zn oxides read 0.45 to 0.75, and no oxide of Hf or Zr could be checked. Other temperatures are nearly unchecked, and the cold values can be much lower still, as Si₃N₄'s was at 100 K.", "at_300_k_w_per_m_k": 0.833, "along_x_y_and_z_at_300_k_w_per_m_k": [0.839, 0.739, 0.921], "by_temperature_w_per_m_k": {"100 K": 0.418, "150 K": 0.584, "200 K": 0.697, "250 K": 0.776, "300 K": 0.833, "400 K": 0.907, "500 K": 0.952, "600 K": 0.981}}, "dielectric_response": {"method": "Perturbation theory in r²SCAN+rVV10 by our DFT code, on a shifted 2×2×2 mesh, with the ions' part from the harmonic modes at Γ. One soft mode can dominate that part in a cell.", "known_error": "These weren't themselves checked against measurements. In 356 oxide cells both constants were a median 2% above those of a method in VASP, whose static constant erred by about 25% against measured oxides. That one was 1.6 to 1.8 times too high for five of nine films with much La or Zr, and only 0.4 to 0.6 of the four highest measured constants, those of Nb₂O₅, SrTa₂O₆, LaLuO₃ and a bismuth borate.", "electronic_dielectric_constant": 2.58, "static_dielectric_constant": 7.17, "mean_born_charges_e": {"K": 1.19, "La": 3.8, "Mg": 1.98, "O": -1.75, "Si": 3.11}}, "run_times": ["r²SCAN+rVV10 relaxation, perturbation theory with a field and Allen–Feldman sums in our DFT code (100 atoms): 477 s on 16 vCPUs (AMD EPYC)."]}